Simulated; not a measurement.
{"material": "amorphous Si₆₆Al₃₄ oxynitride with 35% N", "nominal_atomic_percent": {"Al": 13.29, "N": 21.31, "O": 39.58, "Si": 25.81}, "how_its_cells_were_made": "The learned potential PET-MAD-S 1.6 cooled 6 melts of about 100 atoms (starting temperature 4000 to 4300 K) at 88 to 95 K/ps, with its pressure corrected to DFT's, to 45% of their starting temperature, and then to 300 K in a few ps. VASP, in r²SCAN+rVV10 without spin, then relaxed each glass's atoms and volume at 0 K. Springs kept the hot anions from pairing. So fast a quench leaves more disorder than a real glass has, and the composition may really crystallise or unmix.", "cell": "Number 6 of 6. One cell's values scatter about the glass's.", "atoms_in_the_cell": {"Al": 14, "N": 22, "O": 40, "Si": 26}, "structure": {"method": "A learned potential's quench, last relaxed in r²SCAN+rVV10 by our DFT code.", "cubic_cell_side_angstrom": 10.819, "positions_angstrom": {"Al": [[4.59, 1.03, 2.0], [3.05, 3.16, 5.54], [9.18, 0.37, 8.56], [0.16, 6.35, 8.36], [3.74, 8.32, 4.94], [3.41, 4.46, 8.81], [6.56, 9.67, 9.05], [6.08, 8.97, 1.5], [6.63, 5.93, 1.9], [10.24, 5.94, 3.74], [3.11, 1.39, 8.21], [6.27, 8.06, 6.11], [8.52, 9.83, 1.16], [2.39, 9.68, 3.04]], "N": [[3.95, 4.0, 10.57], [0.21, 4.5, 8.54], [8.61, 0.82, 0.74], [2.9, 9.92, 4.74], [6.84, 3.99, 4.34], [5.21, 4.81, 2.14], [9.99, 3.4, 0.28], [6.88, 9.77, 0.08], [7.56, 9.29, 2.77], [9.88, 8.72, 0.81], [1.18, 6.16, 4.14], [9.0, 0.4, 6.78], [5.58, 1.49, 0.52], [9.8, 7.73, 3.47], [9.12, 4.92, 4.75], [4.22, 4.25, 4.8], [3.05, 1.56, 6.31], [7.3, 0.69, 9.05], [8.98, 2.02, 4.94], [1.77, 4.32, 6.12], [7.79, 5.08, 0.7], [6.49, 3.32, 9.56]], "O": [[10.09, 9.86, 9.21], [10.14, 5.36, 2.11], [8.6, 4.24, 8.92], [3.31, 8.29, 9.12], [5.77, 6.34, 5.55], [2.39, 5.85, 8.85], [4.74, 2.28, 3.16], [6.78, 2.09, 6.8], [9.36, 7.02, 8.59], [0.58, 1.1, 0.76], [1.49, 9.63, 10.75], [2.95, 0.18, 1.69], [1.11, 7.33, 1.74], [3.12, 7.88, 3.19], [6.75, 0.33, 4.88], [7.78, 8.52, 5.28], [2.59, 10.25, 7.46], [5.88, 7.34, 1.3], [4.51, 8.48, 6.69], [2.36, 3.05, 8.37], [8.74, 3.19, 2.53], [0.11, 2.35, 6.98], [3.24, 6.61, 5.7], [0.72, 9.69, 2.72], [7.02, 8.32, 7.88], [0.78, 6.79, 6.8], [5.33, 10.33, 2.58], [4.46, 4.84, 7.45], [5.48, 8.77, 4.54], [0.85, 7.51, 9.73], [4.78, 1.98, 8.73], [2.64, 5.21, 2.14], [2.71, 0.94, 9.9], [3.45, 6.59, 0.26], [7.37, 6.57, 3.59], [6.89, 6.08, 9.13], [4.98, 10.14, 8.58], [7.82, 6.16, 6.59], [0.68, 0.39, 5.5], [9.98, 1.82, 9.35]], "Si": [[7.88, 6.83, 8.06], [5.27, 3.8, 3.54], [7.04, 0.72, 10.82], [7.79, 1.17, 5.85], [1.06, 3.58, 7.44], [4.46, 5.45, 5.96], [8.51, 3.46, 4.11], [8.24, 8.05, 3.8], [7.49, 5.5, 5.04], [6.37, 9.96, 3.87], [1.63, 5.97, 5.72], [9.97, 3.59, 9.41], [2.08, 6.58, 2.81], [3.81, 9.25, 7.95], [10.22, 1.29, 5.96], [7.4, 4.73, 9.9], [10.76, 8.36, 2.24], [9.16, 4.34, 1.42], [3.88, 5.14, 1.08], [2.28, 0.14, 5.87], [0.07, 8.94, 10.28], [5.07, 2.77, 10.33], [9.98, 1.72, 0.3], [1.94, 0.31, 0.31], [2.54, 7.08, 9.84], [6.45, 2.07, 8.37]]}}, "density": {"method": "The volume that VASP's r²SCAN+rVV10 gave after the learned potential's quench.", "known_error": "It was 4% from the measured density (root mean square) in 45 oxide glasses and dense films.", "g_per_cm3": 2.7}, "thermal_conductivity": {"method": "Calculated by the harmonic theory of Allen and Feldman, in r²SCAN+rVV10 without spin, by our plane-wave PAW DFT code. That relaxed the cell's atoms again at its volume, to 0.003 eV/Å, and found its force constants by perturbation theory, at 500 eV and Γ. They were interpolated to 4×4×4 wavevectors, with the long-ranged forces of the Born charges. A mode's diffusivity sums its couplings to the others by the heat flux, and we gave that sum's delta function a Gaussian's standard deviation of 1.6 meV, which is four spacings of the lower half of the modes. The modes have Bose–Einstein statistics, and the structure is frozen at every temperature. Anharmonicity, the long free paths of sound waves, any electrons' heat and a film's interfaces are left out.", "known_error": "It usually reads low, and it failed its check on films. For about 55 bulk oxide glasses at room temperature, it gave a median 0.8 of the measured value, and 0.65 to 1.1 for eight in ten. About a quarter of those were measured as diffusivities, which we multiplied by our own heat capacities. For 19 oxide and nitride films the median was 0.8 too, but that range was 0.5 to 1.6, and it predicted the changes between one laboratory's films no better than assuming none. In–Zn and In–Ga–Zn oxides read 0.45 to 0.75, and no oxide of Hf or Zr could be checked. Other temperatures are nearly unchecked, and the cold values can be much lower still, as Si₃N₄'s was at 100 K.", "at_300_k_w_per_m_k": 1.15, "along_x_y_and_z_at_300_k_w_per_m_k": [1.16, 1.13, 1.17], "by_temperature_w_per_m_k": {"100 K": 0.482, "150 K": 0.732, "200 K": 0.916, "250 K": 1.05, "300 K": 1.15, "400 K": 1.29, "500 K": 1.37, "600 K": 1.43}}, "dielectric_response": {"method": "Perturbation theory in r²SCAN+rVV10 by our DFT code, on a shifted 2×2×2 mesh, with the ions' part from the harmonic modes at Γ. One soft mode can dominate that part in a cell.", "known_error": "These weren't themselves checked against measurements. In 356 oxide cells both constants were a median 2% above those of a method in VASP, whose static constant erred by about 25% against measured oxides. That one was 1.6 to 1.8 times too high for five of nine films with much La or Zr, and only 0.4 to 0.6 of the four highest measured constants, those of Nb₂O₅, SrTa₂O₆, LaLuO₃ and a bismuth borate.", "electronic_dielectric_constant": 2.89, "static_dielectric_constant": 6.54, "mean_born_charges_e": {"Al": 2.71, "N": -2.11, "O": -1.85, "Si": 3.17}}, "run_times": ["r²SCAN+rVV10 relaxation, perturbation theory with a field and Allen–Feldman sums in our DFT code (102 atoms): 368 s on 16 vCPUs (AMD EPYC)."]}